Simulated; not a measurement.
{"formula": "CuFeAlO4", "space_group": "P2_1", "property": "magnetic ground state among collinear orders", "method": {"name": "r²SCAN+U (U = 3 eV on Cu and 2.5 eV on Fe)", "program": "dft", "known_error": "On oxides and halides with a U in our tests, it told rightly whether a magnet has a net moment or is an antiferromagnet in 158 of 184, missed measured ordered moments by 0.3 μB on average, and gave an order to 10 of 11 that really have none. Its competing phases and elements may have used one too. Put on one zero, their energies agreed within 0.13 meV per atom in nine of ten, but about one magnetic run in fifty ended in another state."}, "notes": ["The moments are spins alone, and a site's is that within a sphere whose radius is about 0.4 of its atom's shortest bond.", "A label such as Cu2 counts that element's sites, in the structure's order.", "In our tests on ten oxides and oxychlorides of divalent Cu, the gap in r²SCAN with a U missed measured ones by 0.4 eV on average, and was from 1.0 too narrow to 0.4 too wide.", "Where Cu is beyond divalent, the gap and the moments can be false: r²SCAN with a U gave both to LaCuO₃, whose films are paramagnetic metals (Wang et al., arXiv:2504.07369, 2025).", "With a U, an order of the d orbitals can distort a crystal far more than it really does."], "caution": "Some of these results are doubtful; see the notes after them.", "values": {"magnetic_order": "antiferromagnetic", "kind_of_order_is_decided_in_this_method": true, "net_moment_μB_per_formula_unit": 0.0, "site_moments_μB": {"Cu2": [0.71, -0.71], "Cu1": [0.69, -0.69], "Fe2": [3.75, -3.75], "Fe1": [3.78, -3.78], "O6": [0.1, -0.1], "O1": [0.21, -0.21], "O3": [0.05, -0.05], "O2": [0.08, -0.08], "O8": [0.16, -0.16], "O4": [0.05, -0.05], "O7": [0.04, -0.04], "O5": [0.06, -0.06]}, "list_of_orders": [{"order": "Cu opposed to Fe (spins opposed in none of the Cu–Cu pairs at 2.93 Å, all of the Cu–Fe pairs at 3.38 Å, none of the Fe–Fe pairs at 3.55 Å and none at 3.59 Å)", "energy_meV_per_magnetic_atom": -57}, {"order": "the ground state's order (spins opposed in half of the Cu–Cu pairs at 2.93 Å, 3/4 of the Cu–Fe pairs at 3.38 Å, all of the Fe–Fe pairs at 3.55 Å and half at 3.59 Å)", "energy_meV_per_magnetic_atom": -57}, {"order": "spins opposed in none of the Cu–Cu pairs at 2.93 Å, 3/4 of the Cu–Fe pairs at 3.38 Å, half of the Fe–Fe pairs at 3.55 Å and none at 3.59 Å", "energy_meV_per_magnetic_atom": -56}, {"order": "spins opposed in all of the Cu–Cu pairs at 2.93 Å, half of the Cu–Fe pairs at 3.38 Å, none of the Fe–Fe pairs at 3.55 Å and all at 3.59 Å", "energy_meV_per_magnetic_atom": -44}, {"order": "parallel spins", "energy_meV_per_magnetic_atom": 0}]}, "structure": {"cell": {"a": 5.736, "b": 8.401, "c": 5.776, "beta": 90.87}, "sites": [["Cu", "2a", 0.002, 0, 0.2526], ["Cu", "2a", 0.2479, 0.7442, 0.5013], ["Fe", "2a", 0.2481, 0.1211, 0.7526], ["Fe", "2a", 0.2586, 0.3762, 0.2438], ["Al", "2a", 0.2493, 0.7491, 0.0009], ["Al", "2a", 0.4975, 0.497, 0.7493], ["O", "2a", 0.0158, 0.7624, 0.7768], ["O", "2a", 0.0335, 0.7336, 0.2424], ["O", "2a", 0.2603, 0.4915, 0.5244], ["O", "2a", 0.2635, 0.5181, 0.9791], ["O", "2a", 0.2637, 0.9818, 0.0193], ["O", "2a", 0.2672, 0.0043, 0.4737], ["O", "2a", 0.4765, 0.7323, 0.7577], ["O", "2a", 0.4951, 0.767, 0.2247]], "relaxed_in": "r²SCAN+U (U = 3 eV on Cu and 2.5 eV on Fe)", "starting_structure": "a calculated one from the Open Quantum Materials Database"}, "ground_state": {"method": "r²SCAN+U", "program": "dft", "energy_above_hull_meV_per_atom": 40}, "notes_on_the_results": {"notes": ["By their coarse meshes of k-points, the list's energies can be several meV off.", "The crystal's relaxation began in space group P4_122 with 28 atoms in the primitive cell, and didn't keep that symmetry.", "Spins are parallel out to 2.89 Å, and opposed in all of the Cu1–Cu2 pairs at 2.93 Å and in all of the Cu2–Fe1 pairs at 3.34 Å.", "This is the lowest state found from 20 collinear starts. The list's distances and energies, per Cu or Fe atom, are from rougher runs with fewer k-points, on the structure relaxed from parallel spins. With the two compared states relaxed and with the full k-points, this state lies 62 meV per Cu or Fe atom below parallel spins. The order that is lowest in the list ends 2.9 meV per Cu or Fe atom above this one. The list leaves out further states, from −55 up.", "The electrons with a U may settle in several states, and this is the lowest that a search found in this cell. The orbitals with a U have less symmetry than the starting structure, and the atoms were free to follow."]}}